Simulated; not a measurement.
{"formula": "Mn6RuPt", "space_group": "P4/mmm", "property": "optical response and colour of a metal", "method": {"name": "r²SCAN", "program": "dft", "known_error": "In our tests on 21 metals, its reflectance near 633 nm missed the measured one by 4 percentage points in the median, but by 19 to 28 in copper, TiN and AuAl₂, and in an earlier test by 38 in VN."}, "notes": ["The spectrum is that of independent particles, without local fields or spin–orbit coupling. The free electrons' damping isn't calculated, but taken as 0.1 eV. The transitions between bands are smeared by 0.1 eV, and their lifetimes, which would smooth peaks and dips, are left out.", "A reflectance is a flat surface's at normal incidence, and the colour is that of its mirror reflection in daylight. They and ε are means over polarisations. The film is free-standing and has that mean ε, and the sunlight is AM1.5G. The sphere is far smaller than the wavelength, and a value for a range is a mean over photon energy.", "These are the figures of the magnetic order that is given, and can change much with that order. The plasma energy and colour can be far off if the moments are false. Its magnetic order, with its orbitals, has less symmetry than the structure, and so adds to any difference between polarisations. Domains, or warmth, would average that part out.", "The lowest plasmon is taken as the first energy at which ε₁ rises through zero with an ε₂ under 2, or under 5 if that zero is sharp. The strongest peak of energy loss can lie far higher. Over 8 eV ε₁ often grazes zero, so the plasmon can be many eV wide, and another zero could have counted. Its energy hasn't been tested against measurement.", "The remaining notes are on the crystal's structure and ground state.", "r²SCAN can give a metal moments that are too large, or that the real one lacks, and can choose the wrong order.", "r²SCAN's large moments on Mn made several metals' volumes over 5% too large in our tests."], "caution": "The crystal's structure or ground state is in some doubt; see the notes after the results.", "structure": {"cell": {"a": 3.815, "c": 7.765}, "sites": [["Mn", "1a", 0, 0, 0], ["Mn", "1b", 0, 0, 0.5], ["Mn", "4i", 0, 0.5, 0.2459], ["Ru", "1c", 0.5, 0.5, 0], ["Pt", "1d", 0.5, 0.5, 0.5]], "relaxed_in": "r²SCAN", "starting_structure": "a calculated one from the Alexandria database"}, "values": {"unscreened_plasma_energy_of_free_electrons_eV": 3.9, "polarisation_of_plasmon_and_onset": "across c", "lowest_plasmon_eV": 11.02, "interband_onset_eV": null, "reflectance_percent": {"450 nm": 56, "550 nm": 59, "633 nm": 59, "650 nm": 59}, "permittivity_at_633_nm": {"ε1": 2.0, "ε2": 30}, "interband_ε2": {"0.5 eV": 27, "0.75 eV": 26, "1 eV": 26, "1.25 eV": 36, "1.5 eV": 38, "2 eV": 29, "3 eV": 15, "5 eV": 8.6}, "colour_CIELAB": {"L*": 81, "a*": -1, "b*": 3, "C*": 3}, "sunlight_absorbed_by_an_opaque_piece_percent": 41, "daylight_through_a_10_nm_film_percent": 16, "width_of_hyperbolic_range_eV": null, "absorption_of_a_small_sphere_in_water_um2_per_um3": {"400 to 700 nm": 12, "700 to 1350 nm": 3.4}, "mean_interband_ε2_from_800_to_2500_nm": 31}, "ground_state": {"method": "r²SCAN", "program": "dft", "energy_above_hull_meV_per_atom": 9, "magnetic_order": "ferrimagnetic"}, "notes_on_the_results": {"notes": ["The free electrons' plasma energy is 3.90 eV (4.3 across c and 2.9 along c). The plasmon is given for light polarised across c, where the crystal conducts best. That polarisation's ε₁ first rises through zero at 0.75 eV, but with an ε₂ of 27 that is too damped to count as a plasmon. The lowest zero that is sharp, or has little loss, is the plasmon at 11.02 eV.", "Up to 8 eV, the mean ε₂ of the transitions between bands has a local peak of 39 at 1.4 eV. For light polarised across c, the ε₂ of the transitions between bands is already over 1 at 0.3 eV, the lowest energy that is looked at, so no onset is given. A clear window, in which it stays under 1 just above the plasmon, is looked for only where the plasmon lies under 5 eV.", "At 633 nm, by axis, ε is 1.9 + 28i across c and 2.0 + 33i along c. Depending on the polarisation, it reflects 58% across c and 60% along c, a contrast of 3 points by the unrounded values.", "The absorption of a small sphere of it in water has no strong, clear peak between 0.5 and 5 eV, but rises to 62 μm² per μm³ by 5 eV. The sphere's plasmon needs ε₁ near −3.5 and a small ε₂.", "From 1.47 eV to 2.22 eV, ε₁ is negative for one polarisation and positive for another, and that is the widest of several such stretches. But to count as hyperbolic it has to be larger in size than ε₂ in both, and no such range is 0.05 eV wide. Within that stretch it comes nearest at 2.12 eV, where ε is 0.35 + 27i across c and −1.3 + 31i along c.", "The order of its spins splits polarisations that the structure makes alike, so its contrast between polarisations and any hyperbolic range may owe something to that order, and aren't given as values.", "The remaining notes are on the crystal's structure and ground state.", "A non-collinear magnetic order, of which none was calculated, is likely to be lower.", "In its magnetic order, a distortion strains the crystal by up to 1.8%, which is averaged out in the structure that is given."]}, "run_times": {"this_property": ["r²SCAN single point with independent-particle optics (8 atoms, 800 k-points, 400-point k-mesh for the optics, 144 bands, k·p interpolation between the k-points, spin-polarised): 72 s on 16 vCPUs (AMD EPYC)."]}}